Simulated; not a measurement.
{"formula": "La2CeAu2Zn2Si4", "space_group": "Immm", "property": "electric field gradients and quadrupole couplings", "method": {"name": "r²SCAN", "program": "dft", "known_error": "These runs use the DFT code's usual PAW data, as the ground state did."}, "notes": ["The gradients are for atoms at rest. Vzz is the tensor's principal value of largest size. A coupling is the size of eQVzz/h, for the isotope's tabulated quadrupole moment Q (Stone, IAEA, INDC(NDS)-0833, 2021). A site's number counts its element's sites in the structure's order.", "Spin–orbit coupling is left out, which can move the gradients at and beside Ce and Au. In our tests it moved some heavy elements' by next to nothing, and Bi's in Bi₂Se₃ by over half.", "The gradients are those of the magnetic state, whose order, uneven filling of the orbitals or slight distortion can give a site a gradient or an asymmetry that the structure's symmetry forbids. Where it makes a site's atoms differ, the largest is given. An NQR line leaves out the hyperfine field of that order, which would split it.", "The remaining notes are on the crystal's structure and ground state.", "r²SCAN leaves the 4f electron of trivalent Ce at the Fermi level, which can make an insulator a metal. A partly filled 4f shell has several states in r²SCAN, and a calculation can end in one that is up to 0.1 eV per atom above the lowest.", "r²SCAN can give a metal moments that are too large, or that the real one lacks, and can choose the wrong order."], "caution": "Some of these results are doubtful; see the notes after them.", "structure": {"cell": {"a": 4.277, "b": 4.295, "c": 25.04}, "sites": [["La", "4i", 0, 0, 0.3518], ["Ce", "2b", 0, 0.5, 0.5], ["Au", "4i", 0, 0, 0.0954], ["Zn", "4j", 0.5, 0, 0.2499], ["Si", "4i", 0, 0, 0.1945], ["Si", "4j", 0.5, 0, 0.4527]], "relaxed_in": "r²SCAN", "starting_structure": "a calculated one from the Open Quantum Materials Database"}, "values": {"sites": {"La": {"Vzz_1e21_V_per_m2": 3.89, "asymmetry": 0.68, "isotope": "139La", "quadrupole_coupling_size_MHz": 19.4, "highest_NQR_line_MHz": 3.95}, "Ce": {"Vzz_1e21_V_per_m2": null}, "Au": {"Vzz_1e21_V_per_m2": 29.7, "asymmetry": 0.21, "Vzz_axis": "along a", "isotope": "197Au", "quadrupole_coupling_size_MHz": 393, "highest_NQR_line_MHz": 198}, "Zn": {"Vzz_1e21_V_per_m2": -3.64, "asymmetry": 0.03, "isotope": "67Zn", "quadrupole_coupling_size_MHz": 10.7, "highest_NQR_line_MHz": 3.22}, "Si1": {"Vzz_1e21_V_per_m2": -0.61, "asymmetry": 0.98}, "Si2": {"Vzz_1e21_V_per_m2": 1.41, "asymmetry": 0.77}}}, "ground_state": {"method": "r²SCAN", "program": "dft", "energy_above_hull_meV_per_atom": 1, "magnetic_order": "ferromagnetic", "kind_of_order_is_decided_in_this_method": false}, "notes_on_the_results": {"notes": ["In 10²¹ V/m², Vzz comes out as +1.72 (asymmetry 0.52) at Ce. That isn't given as a value, since the f shell may be partly filled, and this calculation can't be relied on for which of its orbitals are filled.", "The gradient at Au is less sure than the known error says. Those of linear gold(I) were 11 to 38% too small, and those of square-planar gold(III) up to 1.9 mm/s off, most of all where the measured one is near zero.", "At La, Zn, Si1 and Si2, a coarser mesh of k-points may change the gradient by up to a quarter, or by 0.04 × 10²¹ V/m² where it is small.", "Where the asymmetry is near 1, Vzz's sign and axis say little.", "The remaining notes are on the crystal's structure and ground state.", "The magnetic order is undecided, since the lowest states are too close to rank with confidence."]}, "run_times": {"this_property": ["r²SCAN single point with electric field gradients (22 atoms, 480 k-points, spin-polarised): 6.9 min on 16 vCPUs (Intel Xeon).", "r²SCAN single point with electric field gradients on a coarser k-mesh as a check (22 atoms, 225 k-points, spin-polarised): 8.8 min on 16 vCPUs (Intel Xeon).", "Together these used 4.2 vCPU-hours."]}}